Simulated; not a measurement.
{"formula": "Rb3Np3SnS8", "space_group": "R-3m", "property": "magnetic ground state among collinear orders", "method": {"name": "r²SCAN+rVV10", "program": "dft", "known_error": "On compounds of Ce, Yb and the actinides in our tests, it told rightly whether a magnet has a net moment or is an antiferromagnet in 29 of 41, and gave moments to 30 of 43 that have no magnetic order. Its competing phases and elements may have used any of our builds. Put on one zero, their energies agreed within 0.13 meV per atom in nine of ten, but about one magnetic run in fifty ended in another state."}, "notes": ["The moments are spins alone, and a site's is that within a sphere whose radius is about 0.4 of its atom's shortest bond.", "A label such as S1 counts that element's sites, in the structure's order.", "A partly filled 5f shell has several states in r²SCAN, and a calculation can end in one that is up to 0.1 eV per atom above the lowest, with another gap and another ranking of the magnetic orders.", "The moments on neptunium are the spins alone, without the orbital moment, which opposes the spin and is usually as large or larger. The real moments on neptunium, and their order, may be quite different, or they may vanish.", "r²SCAN puts the filled 5f levels of neptunium too high and the empty ones too low, so the real gap may be much wider than r²SCAN's."], "caution": "Some of these results are doubtful; see the notes after them.", "values": {"magnetic_order": "antiferromagnetic", "kind_of_order_is_decided_in_this_method": false, "net_moment_μB_per_formula_unit": 0.0, "site_moments_μB": {"Np": [3.52, -3.52, 3.39, -3.39], "S1": [0.05, -0.05, 0.02, -0.02], "S2": [0.06, -0.06, 0.0]}}, "structure": {"cell": {"a": 8.18, "c": 22.932}, "sites": [["Rb", "9d", 0.5, 0, 0.5], ["Np", "9e", 0.5, 0, 0], ["Sn", "3a", 0, 0, 0], ["S", "6c", 0, 0, 0.2681], ["S", "18h", 0.1701, 0.8299, 0.6045]], "relaxed_in": "r²SCAN+rVV10", "starting_structure": "a calculated one from the Alexandria database"}, "ground_state": {"method": "r²SCAN+rVV10", "program": "dft", "energy_above_hull_meV_per_atom": 39}, "notes_on_the_results": {"notes": ["The lowest orders lie so close that the rougher and the final runs rank them differently, so the kind of order isn't decided.", "By their coarse meshes of k-points, the list's energies can be several meV off.", "Spins are opposed in 1/3 of the Np–Np pairs at 4.09 Å.", "This is the lowest state found from six collinear starts. The list's distances and energies, per Np, are from rougher runs with fewer k-points, on the structure relaxed from parallel spins. With the two compared states relaxed and with the full k-points, this state lies 1.7 meV per Np below parallel spins. The list leaves out further states, from +42 up.", "In its magnetic order, a distortion shifts atoms by up to 0.03 Å, which is averaged out in the structure that is given. Before that averaging, 1/3 of Np has 6 S at 2.79 to 2.82 Å and 2/3 has 6 S at 2.76 to 2.79 Å.", "A further run with spin–orbit coupling didn't finish."]}}